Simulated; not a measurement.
{"formula": "Y5Sc5Sn6", "space_group": "Amm2", "property": "relaxed structure and formation energy", "method": {"name": "r²SCAN", "program": "dft", "known_error": "On alloys and other crystals with few anions or none in our tests, it missed measured formation enthalpies by 0.05 eV per atom and volumes by 1.5% on average. Its competing phases and elements may have used any of our builds. Put on one zero, their energies agreed within 0.13 meV per atom in nine of ten, but about one magnetic run in fifty ended in another state."}, "notes": ["A learned potential took the relaxation's first steps, and DFT finished it. No distortion of lower symmetry was looked for, except any that an order of spins or orbitals brings, so the crystal may be unstable against one.", "The values with spin–orbit coupling rest on a further run, with no atom moved and the spins started along c. All the others leave it out.", "The hull is built from a list of measured and predicted phases of these elements, in the same method. Most of those were relaxed by a learned potential and then loosely by DFT, which in a few left the potential's cell as it was.", "In our tests the cohesive energies of 22 transition metals missed by 0.4 eV per atom on average, and a compound carries its elements' errors in proportion.", "The states at the Fermi level are averaged over about 0.1 eV.", "A label such as Y1 counts that element's sites, in the structure's order.", "Our list of phases has no other structure of this formula, so none was compared.", "r²SCAN puts grey tin, the reference for Sn, about 0.1 eV per atom too far below white tin, the metal (against the real difference in Mehl et al., arXiv:2010.07168). So a metal's formation energy can be about 0.1 eV too high for each Sn atom, as our fit to measured intermetallics also finds, with a wide scatter. That changes its energy above the hull only where elemental Sn is a competing phase."], "caution": "Some of these results are doubtful; see the notes after them.", "values": {"formation_energy_eV_per_atom": -0.819, "energy_above_hull_meV_per_atom": 4, "cohesive_energy_eV_per_atom": 4.59, "band_gap_eV": 0.0, "states_at_fermi_level_per_eV_per_atom": 0.51, "unenhanced_sommerfeld_coefficient_mJ_per_K2_per_mol_of_atoms": 1.2, "density_g_per_cm3": 5.55, "volume_Å3_per_atom": 25.82, "magnetic_order": "ferromagnetic", "kind_of_order_is_decided_in_this_method": false, "net_moment_μB_per_formula_unit": 1.3, "formation_energy_with_spin_orbit_eV_per_atom": -0.82, "band_gap_with_spin_orbit_eV": 0.0, "states_at_fermi_level_with_spin_orbit_per_eV_per_atom": 0.52, "dimensions_of_bonding": 3, "is_polar": true, "nearest_neighbours_Å": {"Sc–Sn": 2.97, "Y–Sn": 3.03}, "neighbours": {"Y1": "5 Sn (2 at 3.04, 1 at 3.12 and 2 at 3.43 Å), 6 Y (2 at 3.66 and 4 at 3.77 Å) and 4 Sc at 3.72 Å", "Y2": "5 Sn at 3.03 to 3.41 Å, 4 Y (1 at 3.58, 1 at 3.66 and 2 at 3.77 Å) and 6 Sc (2 at 3.73, 2 at 3.75 and 2 at 3.77 Å)", "Y3": "5 Sn at 3.04 to 3.43 Å, 5 Y (1 at 3.61 and 4 at 3.77 Å) and 5 Sc (1 at 3.66, 2 at 3.72 and 2 at 3.75 Å)", "Sc1": "5 Sn (2 at 2.97, 1 at 3.08 and 2 at 3.42 Å), 6 Y (2 at 3.66 and 4 at 3.77 Å) and 4 Sc at 3.72 Å", "Sc2": "6 Sn at 3.07 to 3.14 Å, 3 Sc (1 at 3.12, 1 at 3.14 and 1 at 3.72 Å) and 5 Y (2 at 3.72, 1 at 3.73 and 2 at 3.75 Å)", "Sn1": "3 Y (2 at 3.03 and 1 at 3.12 Å), 6 Sc (4 at 3.09 and 2 at 3.42 Å) and 2 Sn at 3.57 Å", "Sn2 and Sn4": "4 Y at 3.04 to 3.43 Å, 5 Sc at 2.97 to 3.14 Å and 2 Sn at 3.57 to 3.61 Å", "Sn3": "5 Y at 3.04 to 3.43 Å, 4 Sc (2 at 3.08 and 2 at 3.10 Å) and 2 Sn at 3.61 Å"}, "lowest_mixture_of_other_formulas": [{"formula": "Y3Sc2Sn3", "space_group": "P6_3/mcm", "share_of_atoms": 0.833, "formation_energy_eV_per_atom": -0.837, "structure_is_by_analogy": true}, {"formula": "Sc5Sn3", "space_group": "P6_3/mcm", "share_of_atoms": 0.167, "formation_energy_eV_per_atom": -0.753, "structure_is_from": "the Materials Project"}], "energy_above_that_mixture_meV_per_atom": 4}, "structure": {"cell": {"a": 6.264, "b": 15.059, "c": 8.757}, "sites": [["Y", "2a", 0, 0, 0], ["Y", "4d", 0, 0.1189, 0.3644], ["Y", "4e", 0.5, 0.1199, 0.1241], ["Sc", "2b", 0.5, 0, 0.4876], ["Sc", "8f", 0.2506, 0.1672, 0.7441], ["Sn", "2a", 0, 0, 0.6437], ["Sn", "2b", 0.5, 0, 0.8397], ["Sn", "4d", 0, 0.2002, 0.0446], ["Sn", "4e", 0.5, 0.1955, 0.4457]], "relaxed_in": "r²SCAN", "before_relaxation": {"source": "a guess, made by putting other elements into another crystal's structure, and relaxing or resizing it with learned potentials", "space_group": "Amm2", "cell": {"a": 6.284, "b": 15.046, "c": 8.73}, "sites": [["Y", "2a", 0, 0, 0], ["Y", "4d", 0, 0.1196, 0.3638], ["Y", "4e", 0.5, 0.1203, 0.1214], ["Sc", "2b", 0.5, 0, 0.4843], ["Sc", "8f", 0.2505, 0.1671, 0.7419], ["Sn", "2a", 0, 0, 0.6432], ["Sn", "2b", 0.5, 0, 0.8366], ["Sn", "4d", 0, 0.2, 0.0431], ["Sn", "4e", 0.5, 0.1955, 0.4437]]}}, "notes_on_the_results": {"notes": ["The formation energy is relative to hcp Y (ferromagnetic in r²SCAN, unlike the real metal; the moments lower that metal by about 40 meV per Y atom), hcp Sc (ferromagnetic in r²SCAN, unlike the real metal; the moments lower that metal by about 40 meV per Sc atom) and grey Sn.", "The relaxed crystal is itself among the listed phases, one built by analogy with a form of Y₅Sc₅Si₆.", "The magnetic order is undecided, since the lowest states are too close to rank with confidence. DFT often gives a metal weak moments that the real one lacks, so this one's may not be real."]}, "run_times": {"relaxation_and_ground_state": ["The learned potential PET-MAD, first guess at the structure, which DFT may not use (16 atoms): 12 s on 4 vCPUs (AMD EPYC).", "r²SCAN single point, 2 runs (16 atoms): 30 s (120 k-points, light settings) and 44 s (24 k-points, spin-polarised) on 4 vCPUs (AMD EPYC).", "r²SCAN single point, 10 runs: from 20 s (16 atoms, 120 k-points, spin-polarised, light settings) to 2.9 min (32 atoms, 72 k-points, spin-polarised, light settings) on 16 vCPUs (AMD EPYC), summing to 12 min.", "r²SCAN relaxation (16 atoms, 90 k-points, spin-polarised, 4 steps): 59 s on 16 vCPUs (AMD EPYC).", "r²SCAN single point with band energies (16 atoms, 252 k-points, bands at 121 k-points, spin-polarised): 2.2 min on 16 vCPUs (AMD EPYC).", "r²SCAN single point with density of states (16 atoms, 60 k-points, 480-point k-mesh for the density of states, spin-polarised): 56 s on 16 vCPUs (AMD EPYC).", "r²SCAN+SOC single point with density of states (16 atoms, 60 k-points, 480-point k-mesh for the density of states): 2.4 min on 16 vCPUs (AMD EPYC).", "Together these used 5.0 vCPU-hours."]}}